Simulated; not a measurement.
{"formula": "Y3InGe2", "space_group": "Pnma", "property": "relaxed structure and formation energy", "method": {"name": "r²SCAN", "program": "dft", "known_error": "On alloys and other crystals with few anions or none in our tests, it missed measured formation enthalpies by 0.05 eV per atom and volumes by 1.5% on average. Its competing phases and elements may have used any of our builds. Put on one zero, their energies agreed within 0.13 meV per atom in nine of ten, but about one magnetic run in fifty ended in another state."}, "notes": ["The hull is built from a list of measured and predicted phases of these elements, in the same method. Most of those were relaxed by a learned potential and then loosely by DFT, which in a few left the potential's cell as it was.", "In our tests the cohesive energies of 22 transition metals missed by 0.4 eV per atom on average, and a compound carries its elements' errors in proportion.", "The states at the Fermi level are averaged over about 0.1 eV.", "A label such as Y1 counts that element's sites, in the structure's order.", "The formation energy is relative to hcp Y (ferromagnetic in r²SCAN, unlike the real metal; the moments lower that metal by about 40 meV per Y atom), tetragonal In and diamond Ge.", "Our list of phases has no other structure of this formula, so none was compared."], "caution": "Some of these results are doubtful; see the notes after them.", "values": {"formation_energy_eV_per_atom": -0.736, "energy_above_hull_meV_per_atom": 169, "cohesive_energy_eV_per_atom": 4.49, "band_gap_eV": 0.0, "states_at_fermi_level_per_eV_per_atom": 0.4, "unenhanced_sommerfeld_coefficient_mJ_per_K2_per_mol_of_atoms": 0.94, "density_g_per_cm3": 5.86, "volume_Å3_per_atom": 24.9, "magnetic_order": "ferromagnetic", "kind_of_order_is_decided_in_this_method": false, "net_moment_μB_per_formula_unit": 0.41, "dimensions_of_bonding": 3, "is_polar": false, "nearest_neighbours_Å": {"In–Ge": 2.7, "Y–Ge": 2.81}, "neighbours": {"Y1": "5 Ge (2 at 2.94, 1 at 3.13 and 2 at 3.20 Å), 1 In at 3.07 Å and 5 Y (2 at 3.69, 2 at 3.72 and 1 at 3.83 Å)", "Y2": "3 Ge (1 at 2.81 and 2 at 3.14 Å), 2 In at 3.01 Å and 5 Y (2 at 3.65, 1 at 3.68 and 2 at 3.69 Å) [1 more Ge at 3.58 Å]", "Y3": "5 Ge (2 at 3.02, 2 at 3.18 and 1 at 3.31 Å), 3 In (2 at 3.21 and 1 at 3.29 Å) and 4 Y (2 at 3.65, 1 at 3.68 and 1 at 3.83 Å)", "In": "3 Ge (2 at 2.70 and 1 at 2.74 Å) and 6 Y at 3.01 to 3.29 Å", "Ge1": "1 In at 2.74 Å and 7 Y at 2.94 to 3.18 Å", "Ge2": "2 In at 2.70 Å and 6 Y at 2.81 to 3.31 Å [1 more Y at 3.58 Å]"}, "lowest_mixture_of_other_formulas": [{"formula": "Y4Ge3", "space_group": "I-43d", "share_of_atoms": 0.778, "formation_energy_eV_per_atom": -1.013, "structure_is_by_analogy": true}, {"formula": "YIn3", "space_group": "Pm-3m", "share_of_atoms": 0.222, "formation_energy_eV_per_atom": -0.528, "structure_is_from": "the Materials Project"}], "energy_above_that_mixture_meV_per_atom": 169}, "structure": {"cell": {"a": 11.904, "b": 4.267, "c": 11.765}, "sites": [["Y", "4c", 0.051, 0.25, 0.1186], ["Y", "4c", 0.1922, 0.25, 0.8119], ["Y", "4c", 0.369, 0.25, 0.0685], ["In", "4c", 0.1374, 0.25, 0.3647], ["Ge", "4c", 0.3192, 0.25, 0.5074], ["Ge", "4c", 0.4926, 0.25, 0.8164]], "relaxed_in": "r²SCAN", "before_relaxation": {"source": "a guess, made by putting other elements into a known structure and scaling its cell", "space_group": "Pnma", "cell": {"a": 11.955, "b": 4.179, "c": 11.973}, "sites": [["Y", "4c", 0.063, 0.25, 0.1143], ["Y", "4c", 0.1952, 0.25, 0.7891], ["Y", "4c", 0.3791, 0.25, 0.0611], ["In", "4c", 0.1341, 0.25, 0.3666], ["Ge", "4c", 0.3066, 0.25, 0.4809], ["Ge", "4c", 0.4644, 0.25, 0.814]]}}, "notes_on_the_results": {"notes": ["DFT reaches this structure both by itself and after a learned potential has taken the relaxation's first steps. No distortion of lower symmetry was looked for, except any that an order of spins or orbitals brings, so the crystal may be unstable against one.", "The magnetic order is undecided, since a rougher run with opposed spins, which are slight within the atomic spheres, ended near or below parallel spins and wasn't followed up. DFT often gives a metal weak moments that the real one lacks, so this one's may not be real."]}, "run_times": {"relaxation_and_ground_state": ["The learned potential PET-MAD, first guess at the structure, which DFT may not use (24 atoms): 16 s on 4 vCPUs (AMD EPYC).", "r²SCAN single point, 2 runs (24 atoms, 20 k-points, spin-polarised): 98 s to 1.8 min each on 4 vCPUs (Intel Xeon).", "r²SCAN single point, 10 runs: from 17 s (24 atoms, 72 k-points, light settings) to 2.8 min (48 atoms, 36 k-points, spin-polarised, light settings) on 16 vCPUs, summing to 11 min.", "r²SCAN relaxation, 3 runs (24 atoms): from 55 s (84 k-points, 5 steps) to 1.8 min (84 k-points, spin-polarised, 6 steps) on 16 vCPUs (Intel Xeon), summing to 4.3 min.", "r²SCAN single point with band energies (24 atoms, 144 k-points, bands at 94 k-points, spin-polarised): 1.9 min on 16 vCPUs (Intel Xeon).", "Together these used 4.9 vCPU-hours."]}}